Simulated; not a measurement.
{"formula": "CaAg2SnSe4", "space_group": "I222", "property": "band gap under pressure", "method": {"name": "r²SCAN+rVV10, from cells of slightly less and more volume with the shape and atoms relaxed, at 0 K", "program": "dft", "known_error": "In our tests of r²SCAN on nine mostly stiff crystals without moments, the gap's dE/d ln V was on average 1.0 eV from the measured one and its dE/dP 7 meV per GPa, though a soft crystal's error per GPa can be many times that."}, "notes": ["The slopes leave out spin–orbit coupling, which can change them.", "The remaining notes are on the crystal's structure and ground state.", "r²SCAN+rVV10 puts Cu's and Ag's filled d levels too high, so such a compound's gap is typically 0.6 to 1.1 eV too narrow, and can close."], "values": {"gap_slope_with_pressure_meV_per_GPa": -174, "gap_slope_with_log_volume_eV": 5.36, "least_direct_gap_slope_with_log_volume_eV": 4.91, "hydrostatic_bulk_modulus_GPa": 30.8}, "structure": {"cell": {"a": 7.154, "b": 7.429, "c": 7.817}, "sites": [["Ag", "4g", 0, 0.3013, 0], ["Ca", "2b", 0.5, 0, 0], ["Sn", "2c", 0, 0, 0.5], ["Se", "8k", 0.2029, 0.2037, 0.683]], "relaxed_in": "r²SCAN+rVV10", "starting_structure": "a calculated one from the Open Quantum Materials Database"}, "ground_state": {"method": "r²SCAN+rVV10", "program": "dft", "energy_above_hull_meV_per_atom": 69, "band_gap_eV": 0.31, "band_gap_with_spin_orbit_eV": 0.31, "magnetic_order": "none"}, "notes_on_the_results": {"notes": ["With 1% less and more volume (steps of 0.01 in ln V), and the shape and atoms relaxed, the pressure changes by +0.32 and −0.30 GPa, which is a bulk modulus of 30.8 GPa. Each 1% of volume changes a by −0.01%, b by 0.20% and c by 0.82%.", "The r²SCAN+rVV10 gap changes by −53 meV when squeezed and by +54 meV when stretched, so dE/d ln V is 5.36 eV and dE/dP is −174.0 meV per GPa.", "The least direct gap changes by −48 meV when squeezed and by +50 meV when stretched, so its dE/d ln V is 4.91 eV and its dE/dP is −159.3 meV per GPa."]}, "run_times": {"this_property": ["r²SCAN+rVV10 relaxation in a fixed cell, 6 runs (8 atoms, 192 k-points): from 9 s (1 step) to 17 s (4 steps) on 16 vCPUs (AMD EPYC), summing to 78 s.", "r²SCAN+rVV10 single point with band energies, 3 runs (8 atoms, 108 k-points, bands at 43 k-points): 20 to 21 s each on 4 vCPUs (AMD EPYC), summing to 62 s.", "Together these used 25 vCPU-minutes."]}}